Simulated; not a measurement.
{"formula": "Na2CoH5", "space_group": "P4/mmm", "property": "spin–orbit splittings at the band edges", "method": {"name": "r²SCAN with spin–orbit coupling", "program": "dft", "known_error": "In our tests on 11 semiconductors with no atom heavier than tellurium, r²SCAN's split-off energies were typically 5% under the measured ones (in Carrier and Wei, arXiv:cond-mat/0403409), while its gaps are usually too narrow, and its spin splittings have had only one test against measurement (Sakano et al., arXiv:1205.3005)."}, "notes": ["The bands, and so the gap, were made self-consistent with spin–orbit coupling, with no atom moved.", "The crystal has an inversion, which with time reversal keeps every level twofold, so no band's spins are split.", "The remaining notes are on the crystal's structure and ground state.", "r²SCAN puts the magnetic metals Cr, Fe and Co too low in energy beside many of their compounds, so this crystal's energy above the hull may be too high."], "structure": {"cell": {"a": 5.086, "c": 3.163}, "sites": [["Na", "2e", 0, 0.5, 0.5], ["Co", "1a", 0, 0, 0], ["H", "1b", 0, 0, 0.5], ["H", "4j", 0.2142, 0.2142, 0]], "relaxed_in": "r²SCAN", "starting_structure": "a calculated one, made by putting other elements into a structure from the Materials Project or the Crystallography Open Database and relaxing it with the learned potential PET-OMat"}, "values": {"r²SCAN_gap_without_the_coupling_eV": 1.02, "r²SCAN_gap_with_the_coupling_eV": 0.97, "valence_top_at": "M", "conduction_bottom_at": "Z", "valence_split_off_energy_eV": 0.11, "valence_spin_splitting_meV": 0, "valence_spin_splitting_coefficient_α_eV_Å": 0, "conduction_spin_splitting_meV": 0, "conduction_spin_splitting_coefficient_α_eV_Å": 0}, "ground_state": {"method": "r²SCAN", "program": "dft", "energy_above_hull_meV_per_atom": 25, "magnetic_order": "none"}, "notes_on_the_results": {"notes": ["Without the coupling, the valence edge at M has three levels within 83 meV. With it, the second pair of levels there lies 94 meV lower than the first, and the third 160 meV lower. That fits one threefold level which the crystal field has split, with a split-off energy of 112 meV, though the levels' orbitals weren't examined. The coupling has the reverse of its sign in p orbitals, so papers often give this energy a minus sign.", "Without the coupling, the conduction edge isn't a threefold level that lies clear of the other bands, so it gets no split-off energy.", "The remaining notes are on the crystal's structure and ground state.", "At its size, the gap in r²SCAN is typically 20 to 40% too narrow, by our tests, and can be under half the real one."]}, "run_times": {"this_property": ["r²SCAN+SOC single point with band energies (8 atoms, 175 k-points, with a search for the band edges over many further k-points): 5 s on 16 vCPUs (Intel Xeon)."]}}